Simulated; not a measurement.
{"formula": "RbTiP2O7", "space_group": "P2_1/c", "property": "relaxed structure and formation energy", "method": {"name": "r²SCAN+U (U = 1.4 eV on Ti)", "program": "dft", "known_error": "On oxides and halides with a U in our tests, it missed measured formation enthalpies by 0.03 eV per atom and volumes by 1% on average. Its competing phases and elements may have used any of our builds. Put on one zero, their energies agreed within 0.13 meV per atom in nine of ten, but about one magnetic run in fifty ended in another state."}, "notes": ["A learned potential took the relaxation's first steps, and DFT finished it. No distortion of lower symmetry was looked for, except any that an order of spins or orbitals brings, so the crystal may be unstable against one.", "The hull is built from a list of measured and predicted phases of these elements, in the same method. Most of those were relaxed by a learned potential and then loosely by DFT, which in a few left the potential's cell as it was.", "The energies of the metals with a U, and of O₂, F₂ and Cl₂, each have a shift that is fitted to measured formation enthalpies.", "A label such as P1 counts that element's sites, in the structure's order.", "The formation energy is relative to bcc Rb, Ti's fitted energy, black P (measured enthalpies usually start from red P or else from white P, which lies higher) and O₂'s fitted energy.", "Our list of phases has no other structure of this formula, so none was compared.", "In our tests on six oxides and oxyhalides of Ti or V with one d electron, the gap in r²SCAN with a U was 0.1 to 0.7 eV too narrow in three, but about 0.8 too wide in the three whose measured gaps are only 0.1 to 0.2 eV.", "r²SCAN+U can choose the wrong magnetic order, or give one to a crystal that really has none.", "A U can give moments to a compound with one d electron that really has none, as it does the metal SrVO₃, and VO₂, whose ions really pair."], "caution": "Some of these results are doubtful; see the notes after them.", "values": {"formation_energy_eV_per_atom": -2.774, "energy_above_hull_meV_per_atom": 0, "band_gap_eV": 1.94, "gap_is_direct": true, "least_direct_gap_eV": 1.94, "density_g_per_cm3": 3.28, "volume_Å3_per_atom": 14.15, "magnetic_order": "ferromagnetic", "kind_of_order_is_decided_in_this_method": false, "net_moment_μB_per_formula_unit": 1.0, "dimensions_of_bonding": 3, "is_polar": false, "nearest_neighbours_Å": {"P–O": 1.51, "Ti–O": 1.96, "Rb–O": 2.88}, "neighbours": {"Rb": "10 O at 2.88 to 3.40 Å [2 more O at 3.83 to 3.94 Å]", "Ti": "6 O at 1.96 to 2.10 Å [TiO₆ octahedron, angles 85 to 99°]", "P1 and P2": "4 O at 1.51 to 1.62 Å", "O1, O2 and O6": "1 P at 1.51 to 1.52 Å, 1 Ti at 2.07 to 2.10 Å (P–O–Ti 133 to 141°) and 2 Rb at 2.89 to 3.20 Å", "O3 and O4": "1 P at 1.51 to 1.52 Å, 1 Ti at 1.96 to 2.00 Å (P–O–Ti 162 to 164°) and 1 Rb at 3.21 to 3.40 Å", "O5": "2 P at 1.61 and 1.62 Å (126° apart) and 1 Rb at 3.28 Å", "O7": "1 P at 1.52 Å, 1 Ti at 2.08 Å (P–O–Ti 128°) and 1 Rb at 2.88 Å"}, "shortest_distances_of_other_pairs_Å": {"Rb–P": 3.54, "Rb–Ti": 3.89}, "lowest_mixture_of_other_formulas": [{"formula": "RbTi2(PO4)3", "space_group": "R-3c", "share_of_atoms": 0.545, "formation_energy_eV_per_atom": -2.85, "structure_is_from": "the Materials Project"}, {"formula": "Rb2Ti2(PO4)3", "space_group": "P2_12_12_1", "share_of_atoms": 0.288, "formation_energy_eV_per_atom": -2.836, "structure_is_from": "the Materials Project"}, {"formula": "RbPO3", "space_group": "P2_1/c", "share_of_atoms": 0.151, "formation_energy_eV_per_atom": -2.535, "structure_is_from": "the Materials Project"}, {"formula": "P", "share_of_atoms": 0.015}], "energy_above_that_mixture_meV_per_atom": -19}, "structure": {"cell": {"a": 7.55, "b": 10.335, "c": 8.282, "beta": 105.6}, "sites": [["Rb", "4e", 0.1879, 0.1825, 0.0538], ["Ti", "4e", 0.2362, 0.6005, 0.2594], ["P", "4e", 0.1328, 0.5976, 0.8287], ["P", "4e", 0.438, 0.6361, 0.687], ["O", "4e", -0.002, 0.5016, 0.2735], ["O", "4e", 0.0832, 0.7333, 0.7603], ["O", "4e", 0.1494, 0.5893, 0.0141], ["O", "4e", 0.3234, 0.6069, 0.5094], ["O", "4e", 0.3335, 0.5624, 0.8075], ["O", "4e", 0.371, 0.0785, 0.7722], ["O", "4e", 0.4469, 0.7209, 0.2312]], "relaxed_in": "r²SCAN+U (U = 1.4 eV on Ti)", "before_relaxation": {"source": "a calculated one from the Materials Project", "space_group": "P2_1/c", "cell": {"a": 7.671, "b": 10.433, "c": 8.36, "beta": 105.81}, "sites": [["Rb", "4e", 0.1893, 0.1828, 0.0554], ["Ti", "4e", 0.2377, 0.6016, 0.2588], ["P", "4e", 0.1317, 0.5975, 0.8283], ["P", "4e", 0.4356, 0.6344, 0.6862], ["O", "4e", 0.0024, 0.5006, 0.271], ["O", "4e", 0.0838, 0.7336, 0.7609], ["O", "4e", 0.1541, 0.5893, 0.0148], ["O", "4e", 0.3241, 0.6077, 0.5067], ["O", "4e", 0.328, 0.5591, 0.8024], ["O", "4e", 0.3754, 0.0757, 0.7715], ["O", "4e", 0.4453, 0.7233, 0.2332]]}}, "notes_on_the_results": {"notes": ["Another state ties with parallel spins, which are shown by convention.", "The lowest orders that were compared lie within 1 meV per magnetic atom of each other, so in this method the crystal would order only below about 10 K, if at all, unless other pairs of spins couple more strongly.", "Through its 6 O, Ti shares corners with 6 P. Through its 4 O, each P shares corners with 3 Ti and 1 P (P–O–P 126°). That count leaves out Rb.", "The relaxed crystal is itself among the listed phases, one from the Materials Project, and the Materials Project or the COD lists a sample in its space group.", "The magnetic order is undecided, since the lowest states are too close to rank with confidence.", "The gap depends on the order: in r²SCAN+U and on the same k-points, another state, with opposed spins and no net moment, has a gap that is 0.20 eV wider.", "Occupations of the d shells' natural orbitals, out of 1 for each spin, with U = 1.4 eV on Ti: Ti, majority 0.99, 0.21, 0.17, 0.11, 0.10 and minority 0.19, 0.17, 0.09 × 2, 0.05.", "The electrons with a U may settle in several states, and this is the lowest that a search found in this cell.", "The band gap is direct, at the zone-boundary point k = (0.5, 0, 0). Both edges of the gap belong to the majority spin. Here k is in the reciprocal axes of the conventional cell."]}, "run_times": {"relaxation_and_ground_state": ["The learned potential PET-MAD, first guess at the structure, which DFT may not use (44 atoms): 19 s on 4 vCPUs (AMD EPYC).", "r²SCAN+U single point, 24 runs: from 10 s (44 atoms, 20 k-points, light settings) to 2.5 min (44 atoms, 72 k-points, spin-polarised) on 16 vCPUs (AMD EPYC), summing to 15 min.", "r²SCAN+U single point, 2 runs (44 atoms, 8 k-points, spin-polarised, light settings): 31 to 35 s each on 4 vCPUs (AMD EPYC).", "r²SCAN+U search for the lowest filling of the orbitals, 2 runs (44 atoms, spin-polarised, light settings): 40 s (4 k-points) and 5.8 min (6 k-points) on 4 vCPUs (AMD EPYC).", "r²SCAN+U relaxation (44 atoms, 16 k-points, spin-polarised, 8 steps): 43 s on 16 vCPUs (AMD EPYC).", "r²SCAN+U single point with band energies, 3 runs (44 atoms, 72 k-points, spin-polarised): from 54 s (bands at 17 k-points) to 87 s (bands at 68 k-points) on 16 vCPUs, summing to 3.5 min.", "Together these used 5.6 vCPU-hours."]}}